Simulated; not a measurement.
{"formula": "PtGaO4", "space_group": "I4_1md", "property": "band gap", "method": {"name": "HSE06, without phonons or spin–orbit coupling", "program": "dft", "known_error": "We have no test on such magnets, and in our tests on 44 magnetic insulators of 3d metals HSE06 missed the measured gap by 0.7 eV on average."}, "notes": ["The least direct gap is taken within one spin.", "HSE06's band edges were sought on its k-mesh, at points where the ground state's bands lie at or near their edges, and where its own levels pointed to a narrower gap. So a place that symmetry doesn't fix is usually taken from those bands, and is only rough.", "HSE06 with spin–orbit coupling isn't set up here for magnets.", "Spin–orbit coupling, which is left out, may change this gap.", "Coordinates of k are in the reciprocal axes of the conventional cell.", "The remaining notes are on the crystal's structure and ground state.", "Without a U, r²SCAN can turn an insulating oxide or halide with moments into a metal.", "r²SCAN can give a metal moments that are too large, or that the real one lacks, and can choose the wrong order."], "caution": "Some of these results are doubtful; see the notes after them.", "values": {"band_gap_eV": 0.21, "gap_type": "indirect", "valence_top_at": "zone-boundary point k = (1, 0, 0)", "conduction_bottom_at": "near k = (0.02, 0, 0.29)", "least_direct_gap_eV": 0.5, "least_direct_gap_at": "near k = (0, 0, 0.33)", "band_gap_with_spin_orbit_eV": null, "sizes_of_the_largest_moments_within_atomic_spheres_μB": {"Pt": 0.31, "O": 0.17}}, "structure": {"cell": {"a": 6.37, "c": 6.157}, "sites": [["Pt", "4a", 0, 0, 0], ["Ga", "4a", 0, 0, 0.4854], ["O", "8b", 0, 0.3043, 0.4951], ["O", "8b", 0, 0.3068, 0.9935]], "relaxed_in": "r²SCAN", "starting_structure": "a calculated one from the Alexandria database"}, "ground_state": {"method": "r²SCAN", "program": "dft", "energy_above_hull_meV_per_atom": 34, "band_gap_eV": 0.0, "band_gap_with_spin_orbit_eV": 0.0, "magnetic_order": "ferromagnetic"}, "notes_on_the_results": {"notes": ["Both edges belong to the minority spin.", "HSE06 can hold up moments and open a false gap in a compound of a 4d or 5d metal that is really a metal, as many ruthenates and molybdates are.", "The remaining notes are on the crystal's structure and ground state.", "Spin–orbit coupling takes the ground state's density of states at the Fermi level from 0.14 to 0.20 per eV per atom."]}, "run_times": {"this_property": ["HSE06 single point with band energies, 3 runs (12 atoms, 5×5×5 k-mesh, spin-polarised): from 68 s (bands at 9 k-points) to 78 s (bands at 12 k-points) on 16 vCPUs (AMD EPYC), summing to 3.6 min.", "PBEsol+U single point, 6 runs (12 atoms, 3×3×3 k-mesh, spin-polarised): 5 to 15 s each on 4 vCPUs, summing to 43 s.", "PBEsol+U search for the lowest filling of the orbitals (12 atoms, 3×3×3 k-mesh, spin-polarised, light settings): 4 s on 4 vCPUs (AMD EPYC 9R45).", "HSE06 single point with band energies (12 atoms, 5×5×5 k-mesh, bands at 12 k-points, spin-polarised): 3.9 min on 16 vCPUs (AMD EPYC).", "Together these used 2.1 vCPU-hours."]}}